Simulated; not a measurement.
{"formula": "La3Au2In", "space_group": "P4/mmm", "property": "Bader charges", "method": {"name": "r²SCAN, with Bader's analysis of the density", "program": "our DFT code", "known_error": "In our tests on over 100 crystals, our DFT code's and VASP's mean charges of an element differed by 0.01 e in the median, and by about 0.3 e at most, in perchlorates, where our DFT code's match a calculation with all the electrons."}, "notes": ["Sites are numbered by element in the order of the structure's list, and are given only where an element's atoms differ by 0.05 e or more.", "A Bader charge is not an oxidation state: in a salt it's usually smaller, and in an alloy it also counts how the atoms share the space.", "Our own script averages the atoms' charges, and gives any maximum of the density on a bond between two like atoms of a non-metal or metalloid to those atoms.", "Electrons between the atoms, as in an electride, count as an atom's unless the density has a maximum there.", "The values leave out spin–orbit coupling."], "structure": {"cell": {"a": 3.783, "c": 11.804}, "sites": [["La", "1a", 0, 0, 0], ["La", "2g", 0, 0, 0.3175], ["Au", "2h", 0.5, 0.5, 0.159], ["In", "1d", 0.5, 0.5, 0.5]], "relaxed_in": "r²SCAN", "starting_structure": "a calculated one from the Alexandria database"}, "values": {"mean_charges_e": {"La": 1.39, "Au": -1.5, "In": -1.16}, "charges_of_unlike_sites_e": {"La1": 1.5, "La2": 1.33}, "mean_basin_volumes_Å3": {"La": 23.9, "Au": 31.2, "In": 34.9}}, "ground_state": {"method": "r²SCAN", "program": "our DFT code", "energy_above_hull_meV_per_atom": 50, "magnetic_order": "none"}, "run_times": {"this_property": ["Our DFT code, r²SCAN single point with Bader charges (6 atoms, 486 k-points): 16 s on 4 vCPUs (AMD EPYC)."]}}